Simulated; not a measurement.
{"formula": "RbCr3O8", "space_group": "C2/m", "property": "altermagnetism and spin splitting", "method": {"name": "r²SCAN+U (U = 1 eV on Cr)", "program": "dft", "known_error": "Its classing of a given order agreed with a second analysis for all 137 antiferromagnets in our tests, so it is as sure as the calculated order and structure."}, "notes": ["These values belong to the calculated collinear order, which may well not be the real one, and another order would have others.", "In the calculated order, spins are opposed in half of the Cr1–Cr1 pairs at 5.10 Å and in all at 5.45 Å. An element's sites are numbered as they come in the structure. The real crystal's pattern can be another.", "The remaining notes are on the crystal's structure and ground state.", "In our tests on oxides, the gap in r²SCAN with a U missed measured ones by 0.5 eV on average, and was about as often too wide as too narrow.", "r²SCAN+U can choose the wrong magnetic order, or give one to a crystal that really has none."], "values": {"is_altermagnet": false, "largest_spin_moment_within_a_sphere_μB": 2.3}, "structure": {"cell": {"a": 8.614, "b": 5.451, "c": 8.017, "beta": 95.83}, "sites": [["Rb", "2a", 0, 0, 0], ["Cr", "2c", 0, 0, 0.5], ["Cr", "4i", 0.3754, 0, 0.6953], ["O", "4i", 0.2248, 0, 0.5534], ["O", "4i", 0.323, 0, 0.8809], ["O", "8j", 0.0176, 0.2496, 0.3273]], "relaxed_in": "r²SCAN+U (U = 1 eV on Cr)", "starting_structure": "a calculated one from the Materials Project"}, "ground_state": {"method": "r²SCAN+U", "program": "dft", "energy_above_hull_meV_per_atom": 0, "magnetic_order": "antiferromagnetic"}, "notes_on_the_results": {"notes": ["It isn't an altermagnet, since a translation takes one spin's atoms to the other's, which makes the two spins' bands the same at every k-point. None of the orders that were searched is one."]}}